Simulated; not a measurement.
{"material": "Pb(001) on GeO₂(101) (rutile structure)", "family": "metal films on oxides and halides", "design": {"metal": "Pb(001)", "substrate": "r-GeO2(101)"}, "interface": "Pb(001) on GeO₂(101) (rutile structure)", "metal_structure": "fcc", "model": "A clean film on a clean face, at 0 K. It is strained to a common cell with at least six of its atoms to a layer, and never to a smaller one or a multiple of that, even where the two lattices match, so it usually meets the face at many different sites. The work of adhesion is the work to part them, or twice the metal's surface energy if that is less. The contact angle follows from it by the Young–Dupré equation.", "method": "r²SCAN+rVV10 with PAW at 450 eV, in the DFT code. The learned potential PET-MAD searched for the face's reconstruction and the film's placing, and DFT relaxed the lowest that it found, with the ceramic's lower half held and the film's outer layers rigid. There is no dipole correction. The metal's surface energy is for the film's own strain, by r²SCAN+rVV10, with its own PAW datasets and a smooth cutoff centred on 330 eV. The crystal was strained in the plane as the film is, and its planes' spacing was relaxed. A slab of eight such planes, with one cell in the plane and so no room to reconstruct, was relaxed, and counted from that crystal. With no strain that method gives 0.47 J/m², against 0.47 at 450 eV in the DFT code. Each material's crystal, the ceramic's surface energy and an insulator's band edges were calculated once beforehand, and aren't among this design's timed runs. The crystals and edges are from the DFT code, and a surface energy whose method isn't given above is from the DFT code.", "check_against_measurements": {"summary": "The work of adhesion was compared with published wetting, mostly read at second hand (Harding 1970, Ogino 1973, Li 1992, Gladkikh 2015, and others). Nearly all is of liquid drops, whose works were divided by 0.78, the median ratio of the liquids' measured tensions to the calculated surface energies. On 46 pairs, changes were 0.73 J/m² off, against 0.84 for predicting none, but changes of substrate alone were no better than predicting none, and Fe, Co and Ni on silica came out about 1 J/m² too low. So the least change is supported only for a change of metal. A single contact angle, fitted to all pairs, does better, at 0.60. Pairs that reacted in the laboratory were left out, though some are allowed here, such as Ti on MgO. The angle was not scored, and the height and the barrier are unchecked. Three pairs that were found later, on Y₂O₃ and BaTiO₃, were missed by 0.4 to 0.6 J/m², and leave those figures nearly as they are. Only 16 of the listed crystals were compared, so the rest are unchecked, as are films of Sb, Bi and compounds.", "properties": {"work of adhesion": {"bar": "missed, with an error in a change of 0.73 J/m² where at most 0.45 was allowed, and 73% of signs right where 80% were needed", "least_change_taken_as_resolved": "0.8 J/m²"}}, "failed": {"a work of adhesion's change between two substrates": "an error in a change of 0.68 J/m², against a bar of 0.45 and 0.60 for predicting no change"}}, "warnings": ["A barrier below about 1 eV may be no barrier at all, since r²SCAN's Fermi level stops near its own conduction edge, which lies up to 0.8 eV below HSE06's."], "caution": "Some of these results are doubtful; see the notes after them.", "work_of_adhesion_J_per_m2": 0.84, "work_to_part_J_per_m2": 0.84, "work_to_part_before_sides_relax_J_per_m2": 1.9, "work_to_part_by_PET_MAD_J_per_m2": 0.43, "given_back_as_sides_relax_J_per_m2": {"film": 0.19, "ceramic": 0.87}, "contact_angle_degrees": 44, "metal_surface_energy_J_per_m2": 0.49, "ceramic_surface_energy_mean_of_both_faces_J_per_m2": 2.03, "first_layer_above_highest_ceramic_atom_angstrom": 1.96, "first_layer_to_nearest_ceramic_atom": {"Pb–O": {"least_angstrom": 2.4, "mean_angstrom": 2.5, "film_atoms": 8, "film_atoms_near_the_least": 8, "near_means_within_angstrom": 0.35}, "Pb–Ge": {"least_angstrom": 2.95, "mean_angstrom": 3.38, "film_atoms": 8, "film_atoms_near_the_least": 3, "near_means_within_angstrom": 0.35}}, "in_the_top_angstrom_of_a_cell_of_the_bare_face": "2 O and 2 Ge", "area_angstrom2": 92.4, "film_principal_strains": [0.0079, -0.0665], "angle_as_laid_between_film_shortest_in_plane_bond_and_face_shortest_repeat_degrees": 35.6, "k_mesh": [4, 2, 1], "electron_barrier_with_HSE06_edges_eV": 0.63, "ceramic_HSE06_gap_on_its_mesh_eV": 3.82, "barrier_range_over_the_middle_atoms_eV": 0.53, "barrier_definition": "The bulk's HSE06 conduction edge, lined up on the electrostatic potential at the slab's middle atoms, less the slab's r²SCAN+rVV10 Fermi level. The range is the span of those atoms' line-ups. That span is between single sites of a thin, relaxed slab, and isn't the mean's error. In 173 test designs the innermost atoms alone moved the mean by at most about 0.25 eV.", "bulk_HSE06_and_r2SCAN_edges_seconds_on_16_CPUs": 10, "structure_relaxed_by_PET_MAD": {"cell_angstrom": [[-5.251, 4.398, 0.0], [-10.501, -8.795, 0.0], [0.0, 0.0, 30.463]], "elements": ["O", "O", "O", "O", "O", "O", "O", "O", "Ge", "Ge", "Ge", "Ge", "Ge", "Ge", "Ge", "Ge", "O", "O", "O", "O", "O", "O", "O", "O", "O", "O", "O", "O", "O", "O", "O", "O", "Ge", "Ge", "Ge", "Ge", "Ge", "Ge", "Ge", "Ge", "O", "O", "O", "O", "O", "O", "O", "O", "O", "O", "O", "O", "O", "O", "O", "O", "Ge", "Ge", "Ge", "Ge", "Ge", "Ge", "Ge", "Ge", "O", "O", "O", "O", "O", "O", "O", "O", "O", "O", "O", "O", "O", "O", "O", "O", "Ge", "Ge", "Ge", "Ge", "Ge", "Ge", "Ge", "Ge", "O", "O", "O", "O", "O", "O", "O", "O", "Pb", "Pb", "Pb", "Pb", "Pb", "Pb", "Pb", "Pb", "Pb", "Pb", "Pb", "Pb", "Pb", "Pb", "Pb", "Pb", "Pb", "Pb", "Pb", "Pb", "Pb", "Pb", "Pb", "Pb", "Pb", "Pb", "Pb", "Pb", "Pb", "Pb", "Pb", "Pb"], "positions_angstrom": [[-9.733, -1.453, 5.5], [-9.733, -5.85, 5.5], [-4.482, 2.945, 5.5], [-4.482, -1.453, 5.5], [-7.107, -0.744, 5.5], [-7.107, -5.141, 5.5], [-12.358, -5.141, 5.5], [-1.856, -0.744, 5.5], [-5.96, -1.858, 6.359], [-11.21, -1.858, 6.359], [-11.21, -6.256, 6.359], [-5.96, 2.539, 6.359], [-8.584, -4.736, 6.359], [-13.835, -4.736, 6.359], [-3.334, -0.338, 6.359], [-8.584, -0.338, 6.359], [-7.234, -2.987, 7.022], [-12.485, -2.987, 7.022], [-1.984, 1.41, 7.022], [-7.234, 1.41, 7.022], [-9.86, -3.606, 7.022], [-9.86, -8.004, 7.022], [-4.609, 0.791, 7.022], [-4.609, -3.606, 7.022], [-5.839, -1.297, 8.082], [-11.09, -1.297, 8.082], [-11.09, -5.695, 8.082], [-5.839, 3.101, 8.082], [-8.464, -0.901, 8.081], [-8.464, -5.298, 8.081], [-13.715, -5.298, 8.081], [-3.214, -0.901, 8.081], [-7.322, -2.256, 8.756], [-12.573, -2.256, 8.756], [-12.573, -6.653, 8.756], [-7.322, 2.142, 8.756], [-9.948, -4.34, 8.756], [-15.198, -4.34, 8.756], [-4.697, 0.057, 8.756], [-9.948, 0.057, 8.756], [-8.826, -3.053, 9.501], [-14.077, -3.053, 9.501], [-3.576, 1.344, 9.501], [-8.826, 1.344, 9.501], [-6.201, -3.543, 9.501], [-11.452, -3.543, 9.501], [-11.452, -7.941, 9.501], [-6.201, 0.854, 9.501], [-7.392, -1.353, 10.458], [-7.392, -5.75, 10.455], [-12.642, -5.752, 10.455], [-2.14, -1.355, 10.457], [-10.016, -0.844, 10.458], [-10.016, -5.24, 10.456], [-4.766, 3.554, 10.457], [-4.767, -0.844, 10.458], [-8.903, -2.149, 11.162], [-8.904, -6.547, 11.16], [-3.653, 2.247, 11.159], [-3.652, -2.15, 11.162], [-6.278, -4.448, 11.163], [-11.528, -4.448, 11.163], [-1.028, -0.048, 11.165], [-6.278, -0.048, 11.165], [-7.77, -3.518, 11.868], [-13.021, -3.517, 11.864], [-2.523, 0.878, 11.868], [-7.772, 0.876, 11.874], [-10.394, -3.076, 11.87], [-10.396, -7.47, 11.868], [-5.148, 1.324, 11.867], [-5.147, -3.077, 11.868], [-6.365, -0.855, 12.935], [-6.364, -5.252, 12.929], [-11.616, -5.248, 12.926], [-1.115, -0.852, 12.929], [-8.988, -1.347, 12.935], [-8.987, -5.74, 12.927], [-3.737, 3.052, 12.922], [-3.74, -1.348, 12.927], [-10.528, -2.392, 13.537], [-10.519, -6.785, 13.537], [-5.272, 2.012, 13.534], [-5.287, -2.387, 13.532], [-7.91, -4.207, 13.531], [-13.17, -4.213, 13.523], [-2.672, 0.187, 13.53], [-7.915, 0.192, 13.541], [-6.713, -3.071, 14.422], [-11.967, -3.066, 14.409], [-11.968, -7.45, 14.404], [-6.712, 1.344, 14.417], [-9.336, -3.54, 14.422], [-14.588, -3.543, 14.417], [-4.094, 0.861, 14.417], [-9.346, 0.87, 14.421], [-12.62, -2.634, 16.978], [-15.267, -0.448, 17.046], [-17.253, -3.157, 17.04], [-19.216, -5.899, 17.114], [-21.1, -8.708, 16.953], [-14.63, -5.363, 17.151], [-21.856, -3.686, 16.984], [-23.722, -6.53, 16.957], [-10.326, -2.399, 19.495], [-12.965, -0.188, 19.513], [-14.948, -2.924, 19.588], [-16.934, -5.681, 19.618], [-18.892, -8.445, 19.517], [-17.577, -0.723, 19.613], [-19.567, -3.478, 19.6], [-21.513, -6.246, 19.534], [-12.661, -2.685, 22.486], [-15.286, -0.487, 22.486], [-17.255, -3.235, 22.486], [-19.224, -5.984, 22.486], [-21.193, -8.732, 22.486], [-14.63, -5.434, 22.486], [-21.85, -3.785, 22.486], [-23.819, -6.533, 22.486], [-10.364, -2.411, 24.963], [-12.989, -0.212, 24.963], [-14.958, -2.96, 24.963], [-16.927, -5.709, 24.963], [-18.896, -8.457, 24.963], [-17.584, -0.762, 24.963], [-19.552, -3.51, 24.963], [-21.521, -6.258, 24.963]]}, "structure_relaxed_by_DFT": {"cell_angstrom": [[-5.251, 4.398, 0.0], [-10.501, -8.795, 0.0], [0.0, 0.0, 30.463]], "elements": ["O", "O", "O", "O", "O", "O", "O", "O", "Ge", "Ge", "Ge", "Ge", "Ge", "Ge", "Ge", "Ge", "O", "O", "O", "O", "O", "O", "O", "O", "O", "O", "O", "O", "O", "O", "O", "O", "Ge", "Ge", "Ge", "Ge", "Ge", "Ge", "Ge", "Ge", "O", "O", "O", "O", "O", "O", "O", "O", "O", "O", "O", "O", "O", "O", "O", "O", "Ge", "Ge", "Ge", "Ge", "Ge", "Ge", "Ge", "Ge", "O", "O", "O", "O", "O", "O", "O", "O", "O", "O", "O", "O", "O", "O", "O", "O", "Ge", "Ge", "Ge", "Ge", "Ge", "Ge", "Ge", "Ge", "O", "O", "O", "O", "O", "O", "O", "O", "Pb", "Pb", "Pb", "Pb", "Pb", "Pb", "Pb", "Pb", "Pb", "Pb", "Pb", "Pb", "Pb", "Pb", "Pb", "Pb", "Pb", "Pb", "Pb", "Pb", "Pb", "Pb", "Pb", "Pb", "Pb", "Pb", "Pb", "Pb", "Pb", "Pb", "Pb", "Pb"], "positions_angstrom": [[-9.733, -1.453, 5.5], [-9.733, -5.85, 5.5], [-4.482, 2.945, 5.5], [-4.482, -1.453, 5.5], [-7.107, -0.744, 5.5], [-7.107, -5.141, 5.5], [-12.358, -5.141, 5.5], [-1.856, -0.744, 5.5], [-5.96, -1.858, 6.359], [-11.21, -1.858, 6.359], [-11.21, -6.256, 6.359], [-5.96, 2.539, 6.359], [-8.584, -4.736, 6.359], [-13.835, -4.736, 6.359], [-3.334, -0.338, 6.359], [-8.584, -0.338, 6.359], [-7.234, -2.987, 7.022], [-12.485, -2.987, 7.022], [-1.984, 1.41, 7.022], [-7.234, 1.41, 7.022], [-9.86, -3.606, 7.022], [-9.86, -8.004, 7.022], [-4.609, 0.791, 7.022], [-4.609, -3.606, 7.022], [-5.839, -1.297, 8.082], [-11.09, -1.297, 8.082], [-11.09, -5.695, 8.082], [-5.839, 3.101, 8.082], [-8.464, -0.901, 8.081], [-8.464, -5.298, 8.081], [-13.715, -5.298, 8.081], [-3.214, -0.901, 8.081], [-7.322, -2.256, 8.756], [-12.573, -2.256, 8.756], [-12.573, -6.653, 8.756], [-7.322, 2.142, 8.756], [-9.948, -4.34, 8.756], [-15.198, -4.34, 8.756], [-4.697, 0.057, 8.756], [-9.948, 0.057, 8.756], [-8.826, -3.053, 9.501], [-14.077, -3.053, 9.501], [-3.576, 1.344, 9.501], [-8.826, 1.344, 9.501], [-6.201, -3.543, 9.501], [-11.452, -3.543, 9.501], [-11.452, -7.941, 9.501], [-6.201, 0.854, 9.501], [-7.408, -1.343, 10.436], [-7.407, -5.754, 10.42], [-12.637, -5.737, 10.408], [-2.118, -1.356, 10.427], [-10.033, -0.863, 10.415], [-10.013, -5.242, 10.444], [-4.75, 3.566, 10.429], [-4.76, -0.865, 10.432], [-8.935, -2.153, 11.198], [-8.92, -6.569, 11.197], [-3.628, 2.246, 11.141], [-3.586, -2.188, 11.182], [-6.279, -4.458, 11.14], [-11.491, -4.421, 11.206], [-0.981, -0.007, 11.19], [-6.281, -0.056, 11.183], [-7.763, -3.501, 11.823], [-13.026, -3.524, 11.855], [-2.515, 0.88, 11.833], [-7.728, 0.855, 11.987], [-10.389, -3.076, 11.989], [-10.383, -7.465, 11.972], [-5.134, 1.319, 11.82], [-5.108, -3.098, 11.843], [-6.258, -0.861, 12.902], [-6.388, -5.243, 12.836], [-11.687, -5.33, 12.826], [-1.112, -0.88, 12.827], [-8.962, -1.331, 12.858], [-8.922, -5.757, 12.881], [-3.739, 3.017, 12.859], [-3.701, -1.332, 12.86], [-10.487, -2.214, 13.762], [-10.498, -6.724, 13.769], [-5.295, 2.086, 13.447], [-5.295, -2.318, 13.452], [-7.902, -4.307, 13.422], [-13.14, -4.325, 13.473], [-2.722, 0.129, 13.46], [-7.874, 0.03, 13.756], [-6.703, -3.11, 14.307], [-11.941, -3.328, 14.448], [-12.039, -7.689, 14.41], [-6.646, 1.519, 14.466], [-9.184, -3.648, 14.474], [-14.535, -3.737, 14.432], [-4.156, 0.852, 14.323], [-9.379, 1.107, 14.458], [-12.875, -2.61, 16.613], [-15.535, -0.591, 16.143], [-17.663, -3.255, 16.777], [-19.042, -6.332, 16.6], [-21.18, -9.072, 16.118], [-14.86, -5.17, 16.629], [-21.387, -3.883, 16.44], [-23.61, -6.324, 16.129], [-10.581, -2.336, 19.042], [-13.227, -0.063, 18.919], [-15.144, -2.914, 19.15], [-16.999, -5.774, 19.285], [-18.889, -8.612, 18.939], [-17.756, -0.703, 19.125], [-19.713, -3.594, 19.39], [-21.518, -6.408, 18.953], [-12.765, -2.741, 21.769], [-15.391, -0.542, 21.769], [-17.36, -3.291, 21.769], [-19.328, -6.04, 21.769], [-21.298, -8.788, 21.769], [-14.734, -5.49, 21.769], [-21.954, -3.841, 21.769], [-23.923, -6.589, 21.769], [-10.468, -2.466, 24.246], [-13.094, -0.268, 24.246], [-15.062, -3.016, 24.246], [-17.031, -5.765, 24.246], [-19.0, -8.513, 24.246], [-17.688, -0.817, 24.246], [-19.657, -3.566, 24.246], [-21.626, -6.314, 24.246]]}, "notes_on_the_results": {"warnings": ["To fit the cell, the film's area is reduced by over 5%. The metal's surface energy is that strained film's. The comparison with measurements used unstrained ones, so it doesn't test this one.", "The work to part, the contact angle and any cap on the work of adhesion are the strained film's too. A thick film or a drop would shed the strain, and its values would need a less strained cell."]}, "run_times": ["search of a film's placings with PET-MAD (128 atoms): 87 s on 16 vCPUs (AMD EPYC).", "r²SCAN+rVV10 relaxation of a slab, 5 runs (32 to 128 atoms): 42 to 1,222 s each on 16 vCPUs (AMD EPYC, Intel Xeon).", "r²SCAN+rVV10 levels of a slab (128 atoms): 97 s on 16 vCPUs (AMD EPYC).", "r²SCAN+rVV10 relaxation of a metal's crystal and slab, 2 runs (8 atoms): 13 to 26 s each on 16 vCPUs (AMD EPYC, Intel Xeon)."]}